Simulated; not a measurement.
{"formula": "K2NaVS4", "space_group": "Pmn2_1", "property": "effective masses", "method": {"name": "r²SCAN+rVV10 without spin–orbit coupling or phonons, as the bare bands' conductivity masses, averaged over each edge's carriers at 300 K", "program": "The DFT code and BoltzTraP2 26.3.1", "known_error": "In our tests against HSE06 with spin–orbit coupling, r²SCAN's mean masses were 8% off for the electrons of 12 semiconductors and 13% off for the holes of nine, which were mostly too light."}, "notes": ["A carrier's mass is the harmonic mean over directions.", "The distance to the next band is the least at one k-point, among the states within 0.1 eV of the edge.", "The remaining notes are on the crystal's structure and ground state.", "The gap in r²SCAN+rVV10 is typically 20 to 30% too narrow, by our tests."], "values": {"electron_mass_mₑ": 2.0, "electron_masses_by_direction_mₑ": {"along c": 1.4, "along a": 2.1, "along b": 2.8}, "electron_density_of_states_mass_mₑ": 1.9, "effective_density_of_conduction_states_at_300_K_per_cm3": 6.6e+19, "conduction_bottom_at": "Γ", "distance_to_the_next_conduction_band_eV": 0.16, "hole_mass_mₑ": 2.1, "hole_masses_by_direction_mₑ": {"along c": 1.0, "along a": 3.5, "along b": 6.7}, "hole_density_of_states_mass_mₑ": 3.0, "effective_density_of_valence_states_at_300_K_per_cm3": 1.3e+20, "valence_top_at": "Γ", "distance_to_the_next_valence_band_eV": 0.0}, "structure": {"cell": {"a": 8.849, "b": 7.248, "c": 7.052}, "sites": [["K", "4b", 0.2491, 0.2103, 0], ["Na", "2a", 0, 0.7369, 0.0269], ["V", "2a", 0, 0.1985, 0.5305], ["S", "2a", 0, 0.041, 0.2715], ["S", "2a", 0, 0.999, 0.7548], ["S", "4b", 0.1999, 0.3639, 0.5522]], "relaxed_in": "r²SCAN+rVV10", "starting_structure": "a calculated one from the Alexandria database"}, "ground_state": {"method": "r²SCAN+rVV10", "program": "dft", "energy_above_hull_meV_per_atom": 62, "magnetic_order": "none"}, "run_times": {"this_property": ["r²SCAN+rVV10 single point with band energies, 6 runs (16 atoms, 24 k-points): from 14 s (bands at 30 k-points) to 62 s (bands at 320 k-points) on 16 vCPUs (Intel Xeon), summing to 3.5 min.", "BoltzTraP2, band interpolation and Boltzmann transport (16 atoms, 10 bands, 498 irreducible k-points): 11 s on 4 vCPUs (Intel Xeon).", "Together these used 57 vCPU-minutes."]}}